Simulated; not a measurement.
{"material": "amorphous Hf₀.₇Al₀.₃O₁.₁₃N₀.₄₈ on monolayer MoTe₂", "family": "amorphous insulators on monolayer channels", "design": {"channel": "MoTe2", "host": "Hf", "guest": "Al", "share": 0.3, "nitrogen": 0.3}, "what": "one cell of amorphous Hf₀.₇Al₀.₃O₁.₁₃N₀.₄₈", "formula": "Al12Hf29N20O46", "method": "Quenched from the melt with the learned potential PET-MAD, which also gave the vibrations, and relaxed with its cell in r²SCAN (our DFT code). The gap with vibrations is from one snapshot, so its difference from the gap at rest is noisy. A gap is at Γ. It passes over one filled level for every 20 anions, and up to as many empty ones that are spread over fewer than ten atoms. The optical permittivity is from r²SCAN in VASP.", "check_against_measurements": {"summary": "This method failed its check, against 20 barriers for holes by photoemission on MoS₂ and WS₂ of one or more layers. A change of insulator was 1.31 eV off (root mean square), where 0.5 was allowed and predicting no change gives 1.28. The values were 1.0 eV off, and the worst, one each of TiO₂ and ZnO, 2.5 eV. Three changes of channel on silica were 0.95 eV off, against 0.57. Six conduction edges by internal photoemission were from 0.4 eV too low to 1.4 eV too high. These figures are from before hydrogen was tethered to the anions in the melt. The channel's gap, which the barrier for electrons subtracts, is unchecked, as are the density, the permittivity and the bonds.", "properties": {}}, "caveats": ["By our own rule, a cell is partly crystallised if its cations' strongest Bragg peak is over half a perfect crystal's. Glassy ones have 0.15 to 0.4 of it, and some lie between.", "The hybrid's gaps of these glasses can miss those of real films by about 2 eV either way. Silica's is 9.9 eV against a measured 8.9 (Afanas'ev and Stesmans, 2000)."], "quench_ps": 13.8, "partly_crystallised": false, "density_g_cm3": 8.082, "optical_permittivity_zz": 4.712, "gap_ev": {"r2scan": 3.257, "hse06": 4.072, "dielectric_dependent_pbe0": 4.514, "dielectric_dependent_pbe0_with_vibrations": 4.356}, "cations": {"Al": {"anions_around": 4.25, "median_bond_angstrom": 1.831}, "Hf": {"anions_around": 6.31, "median_bond_angstrom": 2.14}}, "largest_force_left_ev_angstrom": 0.036, "structure_from_learned_potential": {"lattice_angstrom": [[11.073, 0.0, 0.0], [0.0, 11.073, 0.0], [0.0, 0.0, 11.073]], "sites_fractional": [["Hf", 0.7273, 0.682, 0.0077], ["Al", 0.2785, 0.5428, 0.4358], ["Hf", 0.691, 0.1313, 0.4269], ["O", 0.9879, 0.3946, 0.8691], ["Al", 0.8436, 0.9964, 0.2332], ["O", 0.7599, 0.3339, 0.7387], ["Al", 0.405, 0.2029, 0.8503], ["Hf", 0.2481, 0.6469, 0.9642], ["O", 0.1247, 0.0061, 0.8104], ["N", 0.3268, 0.317, 0.2595], ["O", 0.1303, 1.0, 0.094], ["Hf", 0.8182, 0.7038, 0.3002], ["Hf", 0.487, 0.3466, 0.3476], ["O", 0.1925, 0.7885, 0.7879], ["O", 0.0845, 0.085, 0.4256], ["N", 0.6278, 0.99, 0.5581], ["O", 0.8905, 0.5098, 0.6006], ["N", 0.0134, 0.9505, 0.6057], ["Al", 0.2675, 0.9112, 0.1762], ["Hf", 0.1722, 0.3637, 0.8945], ["Al", 0.1714, 0.6738, 0.6667], ["Hf", 0.0144, 0.8072, 0.0748], ["O", 0.2064, 0.7922, 0.082], ["O", 0.6542, 0.7522, 0.1966], ["Hf", 0.5788, 0.8728, 0.4318], ["N", 0.4006, 0.4383, 0.4982], ["O", 0.3038, 0.9953, 0.6642], ["Al", 0.9249, 0.2759, 0.9609], ["Hf", 0.0055, 0.8578, 0.765], ["O", 0.3906, 0.7448, 0.9001], ["N", 0.9249, 0.8838, 0.9363], ["Hf", 0.5027, 0.6758, 0.7666], ["N", 0.1001, 0.2583, 0.2577], ["N", 0.8809, 0.6633, 0.1239], ["O", 0.1385, 0.4581, 0.0671], ["O", 0.4248, 0.8384, 0.1784], ["Hf", 0.4412, 0.0795, 0.5664], ["O", 0.1665, 0.5426, 0.559], ["Hf", 0.521, 0.5879, 0.4925], ["Hf", 0.3398, 0.4646, 0.6882], ["O", 0.4996, 0.1591, 0.7212], ["O", 0.7968, 0.8157, 0.7026], ["O", 0.6634, 0.6616, 0.84], ["N", 0.08, 0.2076, 0.9818], ["Hf", 0.6675, 0.1999, 0.8017], ["Hf", 0.5884, 0.9188, 0.1296], ["O", 0.1572, 0.5107, 0.3297], ["N", 0.5506, 0.324, 0.1582], ["N", 0.513, 0.1861, 0.4331], ["O", 0.8543, 0.032, 0.3888], ["Hf", 0.0017, 0.5329, 0.4532], ["O", 0.9332, 0.1197, 0.1951], ["O", 0.803, 0.1772, 0.9356], ["O", 0.8517, 0.5257, 0.3304], ["N", 0.5793, 0.5148, 0.3253], ["O", 0.6575, 0.8512, 0.9748], ["O", 0.5358, 0.0876, 0.1103], ["N", 0.8448, 0.3728, 0.0778], ["O", 0.4698, 0.4913, 0.819], ["Hf", 0.7249, 0.433, 0.2142], ["Hf", 0.9076, 0.3281, 0.6381], ["O", 0.8178, 0.2144, 0.5305], ["O", 0.6788, 0.7262, 0.4301], ["Hf", 0.9438, 0.2042, 0.3635], ["Hf", 0.2406, 0.1709, 0.3497], ["Hf", 0.1358, 0.0852, 0.6336], ["N", 0.3355, 0.067, 0.9302], ["O", 0.3352, 0.3239, 0.9918], ["O", 0.9932, 0.3521, 0.4647], ["O", 0.3775, 0.5646, 0.0809], ["O", 0.005, 0.6894, 0.6982], ["O", 0.0464, 0.2289, 0.6911], ["Al", 0.6672, 0.9129, 0.7017], ["Hf", 0.3366, 0.9093, 0.8155], ["Hf", 0.0398, 0.8858, 0.4389], ["Hf", 0.5042, 0.4339, 0.9971], ["O", 0.0656, 0.6662, 0.9705], ["N", 0.7444, 0.2524, 0.2884], ["O", 0.8525, 0.5917, 0.8901], ["O", 0.7137, 0.0193, 0.8089], ["N", 0.3824, 0.6699, 0.3722], ["N", 0.6233, 0.5483, 0.0782], ["O", 0.1962, 0.8773, 0.3209], ["O", 0.6362, 0.6062, 0.6314], ["N", 0.5555, 0.2564, 0.9318], ["Hf", 0.6931, 0.1971, 0.0959], ["Al", 0.7829, 0.9663, 0.9477], ["Al", 0.1665, 0.0705, 0.9464], ["Hf", 0.807, 0.6357, 0.717], ["N", 0.7509, 0.0152, 0.1029], ["O", 0.2949, 0.2928, 0.7679], ["O", 0.2775, 0.1686, 0.5267], ["O", 0.9297, 0.8614, 0.2464], ["N", 0.382, 0.6421, 0.6316], ["O", 0.3139, 0.069, 0.218], ["Al", 0.2978, 0.8049, 0.4251], ["Al", 0.182, 0.398, 0.2147], ["N", 0.2154, 0.53, 0.8143], ["O", 0.1774, 0.7795, 0.5272], ["Al", 0.0704, 0.1505, 0.1345], ["Hf", 0.9568, 0.5217, 0.0177], ["Hf", 0.4914, 0.6432, 0.2063], ["Hf", 0.4031, 0.2046, 0.1141], ["O", 0.9554, 0.7163, 0.4265], ["O", 0.5136, 0.8652, 0.742], ["O", 0.4053, 0.9192, 0.4588], ["O", 0.6422, 0.9769, 0.3069]]}, "structure_after_r2scan": {"lattice_angstrom": [[10.732, 0.148, -0.232], [0.148, 11.31, 0.095], [-0.232, 0.095, 11.038]], "sites_fractional": [["Hf", 0.7343, 0.6815, 0.0027], ["Al", 0.271, 0.5375, 0.4304], ["Hf", 0.6867, 0.1201, 0.4344], ["O", 0.9817, 0.3992, 0.87], ["Al", 0.825, 0.9972, 0.2323], ["O", 0.7468, 0.3382, 0.7261], ["Al", 0.4122, 0.1995, 0.8498], ["Hf", 0.2631, 0.656, 0.949], ["O", 0.1274, 0.9965, 0.8218], ["N", 0.3253, 0.3091, 0.2689], ["O", 0.1159, 0.0027, 0.1008], ["Hf", 0.8127, 0.7086, 0.289], ["Hf", 0.4883, 0.341, 0.3589], ["O", 0.1953, 0.7789, 0.7888], ["O", 0.0985, 0.0636, 0.4347], ["N", 0.6209, 0.9716, 0.5368], ["O", 0.8909, 0.506, 0.6081], ["N", 0.9965, 0.9532, 0.6164], ["Al", 0.275, 0.9221, 0.163], ["Hf", 0.1733, 0.3614, 0.8985], ["Al", 0.1822, 0.6879, 0.6478], ["Hf", 0.0301, 0.8164, 0.0965], ["O", 0.246, 0.8461, 0.02], ["O", 0.6577, 0.7613, 0.1651], ["Hf", 0.5472, 0.8828, 0.3858], ["N", 0.4024, 0.44, 0.5026], ["O", 0.2988, 0.982, 0.6768], ["Al", 0.9271, 0.2898, 0.9697], ["Hf", 0.0034, 0.8507, 0.7698], ["O", 0.4182, 0.7514, 0.9003], ["N", 0.9368, 0.8719, 0.9454], ["Hf", 0.515, 0.6908, 0.756], ["N", 0.0981, 0.2413, 0.2742], ["N", 0.8903, 0.6656, 0.1297], ["O", 0.1332, 0.4327, 0.0781], ["O", 0.4392, 0.8558, 0.2053], ["Hf", 0.4392, 0.0532, 0.5807], ["O", 0.1639, 0.5521, 0.5543], ["Hf", 0.5154, 0.5922, 0.4871], ["Hf", 0.341, 0.4706, 0.6965], ["O", 0.5034, 0.1462, 0.7247], ["O", 0.8003, 0.8124, 0.7147], ["O", 0.6727, 0.6245, 0.8411], ["N", 0.0818, 0.2097, 0.9922], ["Hf", 0.6754, 0.2017, 0.7992], ["Hf", 0.5864, 0.9236, 0.0968], ["O", 0.1418, 0.497, 0.3327], ["N", 0.5514, 0.3264, 0.1588], ["N", 0.4977, 0.169, 0.4317], ["O", 0.8619, 0.028, 0.3928], ["Hf", 0.9902, 0.5333, 0.4574], ["O", 0.9104, 0.1261, 0.194], ["O", 0.8081, 0.1922, 0.9373], ["O", 0.8414, 0.5327, 0.3316], ["N", 0.575, 0.5082, 0.3292], ["O", 0.6612, 0.8476, 0.9472], ["O", 0.5392, 0.0934, 0.1219], ["N", 0.8549, 0.3822, 0.0892], ["O", 0.4782, 0.4975, 0.8187], ["Hf", 0.7261, 0.4272, 0.2201], ["Hf", 0.905, 0.325, 0.6405], ["O", 0.8157, 0.1996, 0.5423], ["O", 0.6296, 0.727, 0.3869], ["Hf", 0.9374, 0.2012, 0.3696], ["Hf", 0.2577, 0.1579, 0.3639], ["Hf", 0.1329, 0.0784, 0.6391], ["N", 0.338, 0.0774, 0.9395], ["O", 0.3399, 0.3359, 0.9997], ["O", 0.9769, 0.3514, 0.4677], ["O", 0.3838, 0.5746, 0.0784], ["O", 0.0097, 0.6932, 0.6866], ["O", 0.0496, 0.2244, 0.6997], ["Al", 0.6735, 0.9155, 0.69], ["Hf", 0.3254, 0.9089, 0.8421], ["Hf", 0.0122, 0.8961, 0.4502], ["Hf", 0.5069, 0.4367, 0.999], ["O", 0.1074, 0.6643, 0.039], ["N", 0.7419, 0.2488, 0.3004], ["O", 0.8865, 0.6185, 0.8938], ["O", 0.7315, 0.0229, 0.7943], ["N", 0.3684, 0.6647, 0.3704], ["N", 0.631, 0.5501, 0.0874], ["O", 0.182, 0.8475, 0.271], ["O", 0.6408, 0.6389, 0.6191], ["N", 0.562, 0.2563, 0.9309], ["Hf", 0.6948, 0.1965, 0.0919], ["Al", 0.7896, 0.9533, 0.9345], ["Al", 0.161, 0.0715, 0.9557], ["Hf", 0.819, 0.6342, 0.719], ["N", 0.7483, 0.0114, 0.0802], ["O", 0.3014, 0.2996, 0.7729], ["O", 0.2782, 0.1618, 0.5455], ["O", 0.9169, 0.8648, 0.2467], ["N", 0.371, 0.6478, 0.6411], ["O", 0.3116, 0.0694, 0.2166], ["Al", 0.2777, 0.8013, 0.3993], ["Al", 0.1703, 0.3812, 0.2278], ["N", 0.2145, 0.5266, 0.8274], ["O", 0.1692, 0.7922, 0.5139], ["Al", 0.0591, 0.1473, 0.1438], ["Hf", 0.9727, 0.5282, 0.0308], ["Hf", 0.5062, 0.6413, 0.2091], ["Hf", 0.4, 0.2095, 0.119], ["O", 0.9388, 0.7177, 0.4318], ["O", 0.5178, 0.8742, 0.7294], ["O", 0.374, 0.9253, 0.4426], ["O", 0.6628, 0.9729, 0.2883]]}, "run_times": ["r²SCAN and HSE06 on the channel in our DFT code, 2 runs (3 to 12 atoms): 17 to 235 s each on 16 vCPUs (AMD EPYC, Intel Xeon).", "melt, quench and vibrations of the glass with PET-MAD, 6 runs (107 atoms): 2,194 to 2,642 s each on 4 vCPUs (AMD EPYC).", "r²SCAN relaxation of the glass in our DFT code, 6 runs (107 atoms): 105 to 337 s each on 16 vCPUs (AMD EPYC, Intel Xeon).", "levels of the glass in our DFT code, once with HSE06 and twice with dielectric-dependent PBE0, 6 runs (107 atoms): 525 to 742 s each on 16 vCPUs (AMD EPYC, Intel Xeon).", "melt and quench of the film with PET-MAD, 16 runs (160 atoms): 1,606 to 3,348 s each on 4 vCPUs (AMD EPYC, Intel Xeon).", "relaxation of the sheet on the film with PET-MAD and D3, 16 runs (196 atoms): 418 to 802 s each on 4 vCPUs (AMD EPYC, Intel Xeon).", "r²SCAN+rVV10 relaxation of the stack in our DFT code, 16 runs (196 atoms): 125 to 817 s each on 16 vCPUs (AMD EPYC, Intel Xeon)."]}